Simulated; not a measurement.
{"material": "amorphous Nb₀.₆Si₀.₄O₁.₄N₀.₆ on GaN", "family": "amorphous insulators on GaN and silicon carbide", "design": {"channel": "GaN", "host": "Nb", "guest": "Si", "share": 0.4, "nitrogen": 0.3}, "what": "one cell of amorphous Nb₀.₆Si₀.₄O₁.₄N₀.₆", "formula": "Nb21N21O49Si14", "method": "Quenched from the melt with the learned potential PET-MAD, which also gave the vibrations, and relaxed with its cell in r²SCAN (our DFT code). The gap with vibrations is from one snapshot, so its difference from the gap at rest is noisy. A gap is at Γ. It passes over one filled level for every 20 anions, and up to as many empty ones that are spread over fewer than ten atoms. The optical permittivity is from r²SCAN in VASP.", "check_against_measurements": {"summary": "Barriers for holes were compared with 18 photoemission values from three groups, mostly of simple oxides on GaN. A change of insulator within one group's values was 0.63 eV off, against 1.03 eV for predicting no change, but among the metal oxides alone it was hardly better than predicting no change. Barriers for electrons failed the same check (1.6 eV off, no better than no change), and oxynitrides, the interface's own dipole and the other properties are unchecked.", "properties": {"barrier for holes": {"bar": "missed, with an error in a change of 0.63 eV, where 0.5 was allowed and predicting no change gives 1.03", "least_change_taken_as_resolved": "0.65 eV"}}, "failed": {"barrier for electrons": "an error in a change of 1.63 eV, against a bar of 0.50 and 1.60 for predicting no change"}}, "known_limit": "Against 12 measured cases on GaN and SiC, ten of this method's conduction edges were within about 0.8 eV, as often high as low. MgO's was about 3 eV too low, and that of an oxide of Al and Ti 1.5 eV too high. So a change in the barrier for electrons between insulators was no better than predicting none.", "caveats": ["By our own rule, a cell is partly crystallised if its cations' strongest Bragg peak is over half a perfect crystal's. Glassy ones have 0.15 to 0.4 of it, and some lie between.", "The hybrid's gaps of these glasses can miss those of real films by about 2 eV either way. Silica's is 9.9 eV against a measured 8.9 (Afanas'ev and Stesmans, 2000), and MgO's barriers on GaN are 2.3 eV for holes and 0.1 for electrons, against a measured 1.2 and 2.8 (Supardan and colleagues, 2019)."], "quench_ps": 13.8, "partly_crystallised": false, "gap_ev": {"r2scan": 2.744, "hse06": 3.575, "dielectric_dependent_pbe0": 4.246, "dielectric_dependent_pbe0_with_vibrations": 4.004}, "cations": {"Nb": {"anions_around": 5.048, "median_bond_angstrom": 1.942}, "Si": {"anions_around": 4.0, "median_bond_angstrom": 1.641}}, "largest_force_left_ev_angstrom": 0.047, "structure_from_learned_potential": {"lattice_angstrom": [[11.758, 0.0, 0.0], [0.0, 11.758, 0.0], [0.0, 0.0, 11.758]], "sites_fractional": [["O", 0.3001, 0.9727, 0.2894], ["Nb", 0.2065, 0.2229, 0.4391], ["Nb", 0.4109, 0.8595, 0.0254], ["O", 0.4136, 0.206, 0.707], ["Nb", 0.9138, 0.5951, 0.9243], ["N", 0.3348, 0.8849, 0.497], ["N", 0.8677, 0.9766, 0.126], ["Nb", 0.5457, 0.2653, 0.6537], ["O", 0.7078, 0.8702, 0.6401], ["O", 0.4819, 0.9295, 0.6761], ["Nb", 0.3151, 0.5221, 0.1182], ["N", 0.5105, 0.0151, 0.3779], ["O", 0.4993, 0.7476, 0.9528], ["Nb", 0.629, 0.4736, 0.1043], ["O", 0.9659, 0.7097, 0.8211], ["O", 0.9544, 0.5744, 0.2252], ["O", 0.8388, 0.4799, 0.8596], ["O", 0.3023, 0.3544, 0.4064], ["O", 0.5714, 0.0824, 0.8182], ["Nb", 0.834, 0.8041, 0.1105], ["N", 0.4637, 0.5524, 0.455], ["O", 0.7693, 0.1782, 0.1861], ["Nb", 0.4375, 0.2926, 0.1133], ["O", 0.0014, 0.1929, 0.7463], ["O", 0.1381, 0.0895, 0.3686], ["N", 0.1256, 0.877, 0.8891], ["O", 0.0033, 0.1645, 0.1847], ["Si", 0.0447, 0.5084, 0.148], ["O", 0.7934, 0.035, 0.7658], ["N", 0.6117, 0.3091, 0.06], ["O", 0.0017, 0.5243, 0.5837], ["Si", 0.744, 0.051, 0.1442], ["Si", 0.3711, 0.9923, 0.4083], ["Si", 0.3866, 0.8408, 0.6278], ["N", 0.2225, 0.1701, 0.8189], ["O", 0.37, 0.9694, 0.9186], ["O", 0.0325, 0.5372, 0.0126], ["O", 0.6656, 0.0726, 0.031], ["Si", 0.0036, 0.2816, 0.2545], ["O", 0.9886, 0.768, 0.0711], ["Nb", 0.131, 0.8454, 0.0436], ["O", 0.4329, 0.7105, 0.6322], ["O", 0.3159, 0.5647, 0.9794], ["N", 0.4567, 0.2174, 0.2549], ["N", 0.4751, 0.4534, 0.15], ["O", 0.8899, 0.289, 0.331], ["Si", 0.1325, 0.2433, 0.7307], ["Nb", 0.104, 0.7806, 0.7649], ["N", 0.6319, 0.6, 0.2254], ["O", 0.7821, 0.4783, 0.6474], ["Si", 0.7231, 0.7338, 0.6438], ["Nb", 0.895, 0.1252, 0.8447], ["N", 0.7965, 0.6477, 0.025], ["O", 0.161, 0.2203, 0.5899], ["Si", 0.9904, 0.0526, 0.1091], ["Si", 0.5146, 0.6102, 0.5825], ["O", 0.259, 0.8325, 0.6858], ["Nb", 0.3663, 0.1214, 0.845], ["O", 0.7944, 0.2222, 0.9057], ["O", 0.2899, 0.3541, 0.1042], ["Si", 0.7662, 0.2868, 0.2707], ["Si", 0.8676, 0.5542, 0.5647], ["O", 0.6277, 0.3203, 0.7972], ["N", 0.6182, 0.1343, 0.5892], ["N", 0.2771, 0.7918, 0.073], ["Si", 0.1617, 0.9778, 0.289], ["Nb", 0.6201, 0.2028, 0.9441], ["O", 0.1682, 0.6301, 0.7574], ["N", 0.1318, 0.3861, 0.7394], ["Nb", 0.6746, 0.4838, 0.7691], ["O", 0.6805, 0.9706, 0.2366], ["O", 0.0534, 0.8477, 0.6257], ["Nb", 0.5237, 0.19, 0.392], ["Nb", 0.5078, 0.6451, 0.3145], ["O", 0.1693, 0.5441, 0.1889], ["Nb", 0.1531, 0.5095, 0.6516], ["Nb", 0.6568, 0.7001, 0.9335], ["Nb", 0.172, 0.819, 0.5136], ["N", 0.7523, 0.4167, 0.2079], ["N", 0.8196, 0.5431, 0.4293], ["N", 0.1088, 0.9756, 0.1511], ["O", 0.1822, 0.6713, 0.5138], ["Nb", 0.8022, 0.5696, 0.2814], ["O", 0.3013, 0.4671, 0.5897], ["N", 0.5478, 0.5056, 0.6795], ["Si", 0.5571, 0.9259, 0.2754], ["N", 0.4899, 0.3215, 0.5115], ["N", 0.6958, 0.6788, 0.78], ["O", 0.8471, 0.6872, 0.6052], ["O", 0.9863, 0.0794, 0.9711], ["Nb", 0.632, 0.0088, 0.69], ["O", 0.7051, 0.8384, 0.0096], ["O", 0.6195, 0.5309, 0.9424], ["O", 0.3459, 0.1252, 0.4533], ["O", 0.3852, 0.6459, 0.2214], ["O", 0.8048, 0.7475, 0.2493], ["O", 0.1016, 0.3019, 0.3479], ["O", 0.4864, 0.9168, 0.1547], ["Si", 0.3883, 0.428, 0.4887], ["O", 0.6324, 0.6782, 0.5531], ["O", 0.6707, 0.248, 0.3636], ["O", 0.0177, 0.3747, 0.156], ["O", 0.5493, 0.7998, 0.3331], ["O", 0.1191, 0.8694, 0.3662], ["N", 0.4438, 0.2041, 0.9636]]}, "structure_after_r2scan": {"lattice_angstrom": [[11.935, -0.317, -0.203], [-0.317, 11.722, 0.154], [-0.203, 0.154, 11.555]], "sites_fractional": [["O", 0.2983, 0.9778, 0.2783], ["Nb", 0.2114, 0.21, 0.4494], ["Nb", 0.4, 0.8413, 0.0319], ["O", 0.3967, 0.1753, 0.7007], ["Nb", 0.9041, 0.6007, 0.9391], ["N", 0.3359, 0.8796, 0.4881], ["N", 0.8636, 0.9822, 0.1309], ["Nb", 0.5354, 0.2417, 0.6605], ["O", 0.7059, 0.8775, 0.6266], ["O", 0.4838, 0.9203, 0.6799], ["Nb", 0.3232, 0.5254, 0.1066], ["N", 0.5087, 0.0187, 0.3696], ["O", 0.4958, 0.7493, 0.9513], ["Nb", 0.6431, 0.4869, 0.1026], ["O", 0.9668, 0.6978, 0.8201], ["O", 0.9727, 0.581, 0.2389], ["O", 0.8268, 0.4836, 0.8757], ["O", 0.304, 0.3431, 0.4055], ["O", 0.576, 0.0938, 0.8072], ["Nb", 0.8325, 0.8089, 0.1117], ["N", 0.4617, 0.5482, 0.4485], ["O", 0.7693, 0.1827, 0.1903], ["Nb", 0.4447, 0.3035, 0.1033], ["O", 0.9998, 0.189, 0.7438], ["O", 0.1423, 0.0775, 0.3725], ["N", 0.1246, 0.8783, 0.8742], ["O", 0.0018, 0.1659, 0.197], ["Si", 0.0548, 0.5136, 0.161], ["O", 0.7876, 0.0318, 0.7704], ["N", 0.6193, 0.3206, 0.0525], ["O", 0.9981, 0.5377, 0.6037], ["Si", 0.7447, 0.0545, 0.1475], ["Si", 0.3721, 0.9918, 0.4001], ["Si", 0.3858, 0.8354, 0.6226], ["N", 0.2169, 0.1662, 0.8367], ["O", 0.3666, 0.9606, 0.9295], ["O", 0.0251, 0.542, 0.0239], ["O", 0.6668, 0.0748, 0.0306], ["Si", 0.0029, 0.28, 0.2709], ["O", 0.9744, 0.7742, 0.053], ["Nb", 0.1223, 0.8544, 0.0341], ["O", 0.4294, 0.707, 0.6228], ["O", 0.3148, 0.576, 0.9672], ["N", 0.4592, 0.2323, 0.2522], ["N", 0.4857, 0.4662, 0.1337], ["O", 0.8899, 0.2895, 0.3412], ["Si", 0.1333, 0.2352, 0.7365], ["Nb", 0.1036, 0.7687, 0.7591], ["N", 0.6437, 0.5984, 0.2364], ["O", 0.7764, 0.4911, 0.6557], ["Si", 0.7223, 0.7415, 0.6365], ["Nb", 0.8889, 0.1312, 0.8445], ["N", 0.7791, 0.6421, 0.0384], ["O", 0.1704, 0.2, 0.6026], ["Si", 0.9876, 0.059, 0.1139], ["Si", 0.5104, 0.613, 0.5767], ["O", 0.2608, 0.825, 0.6785], ["Nb", 0.3565, 0.1142, 0.8521], ["O", 0.7932, 0.2297, 0.8962], ["O", 0.2989, 0.3583, 0.0884], ["Si", 0.7684, 0.2908, 0.275], ["Si", 0.8677, 0.565, 0.576], ["O", 0.6189, 0.3197, 0.7918], ["N", 0.6096, 0.1279, 0.5809], ["N", 0.2548, 0.7886, 0.0761], ["Si", 0.1626, 0.9748, 0.2836], ["Nb", 0.621, 0.2071, 0.9447], ["O", 0.1735, 0.6246, 0.7628], ["N", 0.1355, 0.3793, 0.7341], ["Nb", 0.6652, 0.4869, 0.7712], ["O", 0.68, 0.9702, 0.2391], ["O", 0.058, 0.8296, 0.6116], ["Nb", 0.524, 0.1953, 0.3926], ["Nb", 0.5183, 0.645, 0.3098], ["O", 0.1856, 0.5439, 0.1874], ["Nb", 0.1558, 0.5091, 0.6507], ["Nb", 0.6481, 0.705, 0.9286], ["Nb", 0.1746, 0.805, 0.5048], ["N", 0.7614, 0.422, 0.2093], ["N", 0.8282, 0.5436, 0.4357], ["N", 0.1029, 0.9811, 0.1463], ["O", 0.1839, 0.6562, 0.5072], ["Nb", 0.8174, 0.5735, 0.2857], ["O", 0.3005, 0.4617, 0.5871], ["N", 0.5429, 0.5158, 0.6824], ["Si", 0.5568, 0.9265, 0.277], ["N", 0.4873, 0.318, 0.5202], ["N", 0.6974, 0.693, 0.7787], ["O", 0.8433, 0.6993, 0.6022], ["O", 0.982, 0.0899, 0.9742], ["Nb", 0.631, 0.0049, 0.6876], ["O", 0.7072, 0.8407, 0.0071], ["O", 0.6105, 0.5359, 0.9321], ["O", 0.351, 0.1199, 0.4517], ["O", 0.4101, 0.6592, 0.194], ["O", 0.8173, 0.7502, 0.2565], ["O", 0.0966, 0.2886, 0.3739], ["O", 0.4816, 0.9087, 0.1556], ["Si", 0.387, 0.4222, 0.4913], ["O", 0.6288, 0.6825, 0.5459], ["O", 0.6713, 0.2547, 0.3669], ["O", 0.026, 0.3787, 0.1755], ["O", 0.5563, 0.8, 0.3392], ["O", 0.1231, 0.8571, 0.3544], ["N", 0.4488, 0.2015, 0.9624]]}, "run_times": ["r²SCAN and HSE06 on the channel's crystal in our DFT code (4 atoms): 11 s on 16 vCPUs (Intel Xeon).", "melt, quench and vibrations of the glass with PET-MAD, 6 runs (105 atoms): 771 to 2,926 s each on 4 vCPUs (AMD EPYC, Intel Xeon).", "r²SCAN relaxation of the glass in our DFT code, 6 runs (105 atoms): 146 to 592 s each on 16 vCPUs (AMD EPYC, Intel Xeon).", "levels of the glass in our DFT code, once with HSE06 and twice with dielectric-dependent PBE0, 6 runs (105 atoms): 245 to 560 s each on 16 vCPUs (AMD EPYC, Intel Xeon).", "melt and quench of the insulator on the channel with PET-MAD, 10 runs (290 atoms): 777 to 7,486 s each on 16 vCPUs (AMD EPYC, Intel Xeon).", "r²SCAN relaxation of the stack in our DFT code, 10 runs (380 atoms): 376 to 1,000 s each on 16 vCPUs (AMD EPYC, Intel Xeon)."]}